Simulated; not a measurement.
{"formula": "Zr5Co2Bi", "space_group": "I4/mcm", "property": "magnetic ground state among collinear orders", "method": {"name": "r²SCAN", "program": "dft", "known_error": "On metals of V to Ni other than oxides and halides in our tests, it told rightly whether a magnet has a net moment or is an antiferromagnet in 82 of 96, made strong magnets' net moments 14% too large on average, and gave moments to 13 of 22 that have no magnetic order. Its competing phases and elements may have used any of our builds. Put on one zero, their energies agreed within 0.13 meV per atom in nine of ten, but about one magnetic run in fifty ended in another state."}, "notes": ["The moments are spins alone, and a site's is that within a sphere whose radius is about 0.4 of its atom's shortest bond.", "The values with spin–orbit coupling rest on a further run, with no atom moved and the spins started along c. All the others leave it out.", "r²SCAN puts the magnetic metals Cr, Fe and Co too low in energy beside many of their compounds, so one that has been made can seem unstable, most of all where that element is among its competing phases.", "Plain r²SCAN's moments in the antiferromagnetic metals that we tested were about right where the measured ones are large, but 1 to 2 μB too high where those are about 2 μB or less. Plain r²SCAN also gives moments, small or large, to many metals that have no magnetic order."], "caution": "Some of these results are doubtful; see the notes after them.", "structure": {"cell": {"a": 7.119, "c": 12.995}, "sites": [["Zr", "4c", 0, 0, 0], ["Zr", "16l", 0.1575, 0.6575, 0.1265], ["Co", "8h", 0.3666, 0.8666, 0], ["Bi", "4a", 0, 0, 0.25]], "relaxed_in": "r²SCAN", "starting_structure": "a calculated one from the Alexandria database"}, "values": {"magnetic_order": "antiferromagnetic", "kind_of_order_is_decided_in_this_method": false, "net_moment_μB_per_formula_unit": 0.0, "site_moments_μB": {"Co": [0.43, -0.43]}, "with_spin_orbit": {"sizes_of_spin_moments_μB": {"Co": 0.39}}, "without_it_on_the_same_k_points": {"sizes_of_spin_moments_μB": {"Co": 0.41}}, "list_of_orders": [{"order": "the ground state's order (spins opposed in all of the Co–Co pairs at 3.93 Å and none at 6.77 Å)", "energy_meV_per_magnetic_atom": -2.6}, {"order": "spins opposed in all of the Co–Co pairs at 3.93 Å and all at 6.77 Å", "energy_meV_per_magnetic_atom": -2.0}, {"order": "no moments", "energy_meV_per_magnetic_atom": 0}]}, "ground_state": {"method": "r²SCAN", "program": "dft", "energy_above_hull_meV_per_atom": 89}, "notes_on_the_results": {"notes": ["By their coarse meshes of k-points, the list's energies can be several meV off.", "The magnetic order is undecided, since the lowest states are too close to rank with confidence. The values are for one of them. Spins are parallel out to 2.69 Å, and opposed in all of the Co–Co pairs at 3.93 Å and in none at 5.55 Å. The spins form (100) layers 1.7 to 1.9 Å apart, two up and two down. DFT often gives a metal weak moments that the real one lacks, so this one's may not be real.", "This is the lowest state found from ten collinear starts. The list's distances and energies, per Co, are from rougher runs with fewer k-points, on the structure relaxed from parallel spins. With the full k-points, and relaxed only where that promised a gain, this state lies 1.9 meV per Co below the state without moments. Relaxing this order promised next to no gain, so its structure is the one to which the parallel start relaxed."]}}